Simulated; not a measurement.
{"title": "HF breaking the Si–O back bond of (*NH)(*O)SiF₂, with NH₃ as the proton's relay, on amorphous Si₂N₂O with 1.7 NH₂, 3.4 OH and 3.4 NH per nm² (after 1 HF), at site 1", "sort": "cleavage of a back bond", "process": "chemical etching, by neutral molecules or atoms in a vacuum, with no ions, light or solvent", "equation": "(*NH)(*O)SiF₂ + HF(g) + NH₃(g) → (*NH)SiF₃ + *OH + NH₃(g)", "notation": "A star marks an atom that is bound to the rest of the solid, a dot a dangling bond, and (g) one molecule or atom in the gas.", "surface": "amorphous Si₂N₂O with 1.7 NH₂, 3.4 OH and 3.4 NH per nm². On the reacting Si atom, F took the place of OH. The surface had already been through (*NH)₂(*O)SiF + HF(g) → (*NH)(*O)SiF₂ + *NH₂. Each earlier step gave the lowest such product that a search found, whatever its barrier. The values are those of this slab's site 1 alone, and a glass's other sites can differ widely, even with the same formula.", "molecules": ["HF, hydrogen fluoride", "NH₃, ammonia"], "series": [{"series": "A molecule breaks one of a surface atom's bonds (the etchant: HF; the surface: amorphous Si₂N₂O with 1.7 NH₂, 3.4 OH and 3.4 NH per nm²; the site: 1; the bond: to *O (a back bond); the atom's end groups: F₂; the atom's bonds to the solid: 2; the earlier steps: 1 × HF)", "what_changes": "the proton's relay", "here": "NH₃"}, {"series": "A molecule breaks one of a surface atom's bonds (the etchant: HF; the proton's relay: NH₃; the surface: amorphous Si₂N₂O with 1.7 NH₂, 3.4 OH and 3.4 NH per nm²; the site: 1; the atom's end groups: F₂; the atom's bonds to the solid: 2; the earlier steps: 1 × HF; the kind of bond: one to the solid)", "what_changes": "the bond", "here": "to *O (a back bond)"}, {"series": "A molecule breaks one of a surface atom's bonds (the etchant: HF; the proton's relay: NH₃; the atom's end groups: F₂; the atom's bonds to the solid: 2; the earlier steps: 1 × HF; the kind of bond: one to the solid)", "what_changes": "the surface and its site, and where an atom has unlike bonds the one that breaks", "here": "amorphous Si₂N₂O with 1.7 NH₂, 3.4 OH and 3.4 NH per nm²; site 1; (*NH)(*O)SiF₂; bond to *O (a back bond)"}, {"series": "A molecule breaks one of a surface atom's bonds (the etchant: HF; the proton's relay: NH₃; the surface: amorphous Si₂N₂O with 1.7 NH₂, 3.4 OH and 3.4 NH per nm²; the site: 1; the atom's end groups at first: F; the kind of bond: one to the solid; the earlier steps' gas: HF)", "what_changes": "the number of earlier steps on that atom, and where an atom has unlike bonds the one that breaks", "here": "1, (*NH)(*O)SiF₂, bond to *O (a back bond)"}], "method": {"slab": "The slab was cut from a glass that learned NEP potentials quenched from the melt, and that r²SCAN+rVV10 relaxed to zero stress. Its lower part is held, and the cut bonds there are capped with H. The learned PET-MAD-S 1.6 annealed both the glass and the slab's top, and r²SCAN+rVV10 then chose among several forms. For this record DFT relaxed all but the 43 held atoms of the slab's 116 (Si₃₅N₃₈H₂₄O₁₇F₂), in a periodic cell of 10.92 by 10.79 Å at 90° (1.18 nm²) that is 27.5 Å high. The cell's sides and the held atoms' places were set beforehand, with our DFT code, another plane-wave PAW code.", "dft": "Plane-wave PAW DFT in VASP 6.6.1, with a cutoff of 500 eV, the Γ point alone, Gaussian smearing of 0.01 eV and a dipole correction. Each gas is one molecule in a box, at the same cutoff. The PAW datasets are VASP's F_GW_new, H_GW, N_GW_new, O_GW_new and Si, whose projectors are applied in real space on slabs. Structures were converged on r²SCAN+rVV10's own forces, to 0.03 eV/Å unless a doubt says otherwise, by our optimiser, in which a learned potential only chooses the next point. A few later relaxations took BFGS steps instead. Each energy is then a single point from a fresh start, with its total moment held at a whole number. Where a closed shell on a slab had orbitals that polarise easily, or a narrow gap, a start with opposed moments was tried too, and a triplet if that won, if the gap was narrow or, in r²SCAN+rVV10, if one atom had filled and empty levels close together. A molecule with a small gap was tried at other total moments. Other methods began from r²SCAN+rVV10's moments, and on a slab kept an open shell's total. The lowest state is given, and that search can miss a lower one. The values in HSE06-D3(BJ), rev-vdW-DF2 and RPBE are such single points on r²SCAN+rVV10's structures, and not those methods' own minima or saddles. RPBE has no dispersion term, so can put a state that dispersion binds, as it does a large adsorbed molecule, far too high. Short launches in RPBE start each run, seed its spins, and print the charges of r²SCAN+rVV10's orbitals, which they then hold still. Their energies and forces, of which VASP can warn, aren't used. HSE06's exact exchange is on VASP's coarser grid (PRECFOCK = Fast), which by an estimate puts about 1% of such cases off by 0.02 to 0.05 eV, or over 10% of a small value.", "search": "Paths were searched with the potential PET-MAD (PET-MAD-S 1.6, learned from r²SCAN without spin), with D3(BJ) added. From 1 choice of reacting atoms it relaxed 177 poses with the bonds half made, tried to climb from 7 of them to saddles, and drove the bonds from 16 other starts, and found 10 paths, repeats included. 4 of the lowest paths were then tried in DFT. Each saddle has a negative curvature in DFT, and was followed down on both sides. A lower path, or another reaction altogether, may exist. Any barrier between the gas and the path's start wasn't searched for in DFT. Beside those counts, a second search from 21 new starts, with another learned potential, offered DFT one further path. The lowest product was also sought by a second search, from new starts. Adsorbed forms were then sought again, by 350 relaxations on PET-MAD, this time also keeping those in which a proton passes to a base. Some began on the nearby NH₂ groups, which was only tried for hydrogen halides. DFT relaxed 3 of the new forms. DFT also relaxed an adsorbed form that an earlier search had met on this surface, for this step or another. That gave the adsorbed complex, in which one gas lies 6.8 Å from the nearest of the surface's reacting atoms. ", "zero_point_terms": "They are harmonic, from the vibrations of 16 atoms at and around the reacting bonds, with all the others held. DFT's are from central differences of 0.03 Å, which soften the turning of an X–H, so that a free H₂'s or HF's reads up to about 200i cm⁻¹. "}, "known_errors": ["Where 17 saddles from the same search were set against experiments, mostly for small molecules on silicon and metals, r²SCAN+rVV10's energy from the gas was off by 0.38 eV on average (70% of their mean size), and too low in 16. Against seven measured activation energies of eliminations from silanes, halodisilanes and germanes in the gas, r²SCAN+rVV10 with zero-point terms was off by 0.18 eV on average (8%), and missed our mark on the changes between like reactions (0.28 eV off, or about 100% of their mean size). On those molecules ωB97M-V (7%) and CCSD(T) (5%) met our marks. The highest step of one atom's removal didn't predict the measured activation energies of eight whole etches of Si and SiO₂, and missed our mark. Three of those, all by halogens or their atoms, had a stage for which no path to a stable product was found, and the other five were off by 0.8 eV on average (about 80%). These checks, and any counts of repeated searches, are from calculations in our DFT code, another code. The quickest 26 of 28 steps that were searched afresh in both codes had the same sort of outcome, though in one a search found only a part of the path. Their r²SCAN+rVV10 barriers and other energies differed by a mean 0.018 eV (under 2%), and by at most 0.05 eV but for two reaction energies (0.13 and 0.28 eV), whose searches probably found different products. The other 2 weren't compared.", "In a random 44 steps with a whole barrier, a harder search from another seed moved that by a mean 0.04 eV (3%), and lowered no highest saddle by over 0.05 eV, but in two it found only a barrier 0.3 or 0.5 eV (5 or 48%) higher. Of eight with a partial or stray path, it lowered one by 1.05 eV (75% of those barriers' mean). Of 11 with no barrier, it gave a saddle in one. ", "Energies are electronic ones, extrapolated to no smearing, with no zero-point, thermal or entropy terms and no spin–orbit coupling. They hold for this slab and coverage, and the slab's size wasn't varied for this case.", "A lower adsorbed form may still lie nearby. ", "A surface that earlier steps prepared may not be in its lowest form. "], "doubts": ["This is one patch of 1.2 nm² of one glass, whose sites differ from each other and from other patches'. Its top has tetrahedra that share an edge, which may be unusually reactive.", "Some of these results are doubtful; see the notes after them."], "reacting_bonds": {"mechanism_searched": "The reacting Si atom gains F, and the O atom from which it parts gains H. The proton goes by way of NH₃, which takes it and gives up one of its own.", "site_and_mechanism": "by a relay", "bonds_to_form": ["Si82–F117", "N119–H118", "O69–H120"], "bonds_to_break": ["F117–H118", "N119–H120", "Si82–O69"]}, "outcome": "Three saddles were found on the path. The step's largest rise is from the adsorbed complex to the products apart. On the way other bonds change, and later change back (in intermediate 2, N81–H120 formed). A proton is held on the way by the surface's own N, so the surface helps this path as a base or a relay would. The relay gives its proton to a neighbouring NH₂, which delivers it at the highest saddle, without the relay. ", "values": [{"quantity": "barrier", "definition": "The energy of saddle 3 less that of the adsorbed complex. It's the path's largest rise from a minimum to a later saddle. The path itself starts 0.61 eV above the latter, and no barrier between those two was calculated.", "eV": {"r²SCAN+rVV10": 1.21, "HSE06-D3(BJ)": 1.29, "rev-vdW-DF2": 1.24, "RPBE": 1.3}, "agreement": "The slab's 3 methods with dispersion span 0.08 eV, or 7% of r²SCAN+rVV10's value.", "zero_point_term_to_add_eV": {"r²SCAN+rVV10": -0.09}}, {"quantity": "saddle's energy from the gas", "definition": "The energy of saddle 3 less that of the reactants apart. It's negative where the saddle lies below the gas's level.", "eV": {"r²SCAN+rVV10": -0.53, "HSE06-D3(BJ)": -0.34, "rev-vdW-DF2": -0.47, "RPBE": 0.39}, "agreement": "The slab's 3 methods with dispersion agree on the sign, and span 0.19 eV, or 36% of r²SCAN+rVV10's value. RPBE, without dispersion, has the opposite sign to r²SCAN+rVV10.", "zero_point_term_to_add_eV": {"r²SCAN+rVV10": 0.14}}, {"quantity": "reverse barrier, with further reactions", "definition": "The energy of saddle 1 less that of intermediate 3. It's the largest such rise on the way back from the path's end. Each method takes its own largest such value, among the sound states that it calculated, so in RPBE it's from the path's end to saddle 3. It isn't that of the equation as written, since other bonds have changed too (in intermediate 3, N81–H120 formed).", "eV": {"r²SCAN+rVV10": 0.44, "HSE06-D3(BJ)": 0.44, "rev-vdW-DF2": 0.38, "RPBE": 0.43}, "agreement": "The slab's 3 methods with dispersion span 0.06 eV, or 14% of r²SCAN+rVV10's value.", "zero_point_term_to_add_eV": {"r²SCAN+rVV10": -0.09}}, {"quantity": "largest rise", "definition": "Each method's own largest rise from one state to a later one, between the reactants and the products, among the states that it calculated. In r²SCAN+rVV10 it's from the adsorbed complex to the products apart. In r²SCAN+rVV10 its surface after the step lies 0.54 eV above the lowest product found, so a better way to the gas may need up to that much less.", "eV": {"r²SCAN+rVV10": 1.54, "HSE06-D3(BJ)": 1.57, "rev-vdW-DF2": 1.56, "RPBE": 1.3}, "agreement": "The slab's 3 methods with dispersion span 0.03 eV, or 2% of r²SCAN+rVV10's value.", "zero_point_term_to_add_eV": {"r²SCAN+rVV10": -0.12}}, {"quantity": "adsorption energy", "definition": "The energy of the adsorbed complex less that of the reactants apart. It's negative where the gas binds, and includes a proton's move to a base. Only places near the reacting sites were searched.", "eV": {"r²SCAN+rVV10": -1.74, "HSE06-D3(BJ)": -1.63, "rev-vdW-DF2": -1.71, "RPBE": -0.91}, "agreement": "The slab's 3 methods with dispersion agree on the sign, and span 0.11 eV, or 6% of r²SCAN+rVV10's value. RPBE, without dispersion, has the same sign as r²SCAN+rVV10.", "zero_point_term_to_add_eV": {"r²SCAN+rVV10": 0.23}}, {"quantity": "reaction energy", "definition": "The energy of the products apart less that of the reactants apart. It's negative where the step releases energy. The surface after was relaxed from this path's end, and may not be in its lowest form.", "eV": {"r²SCAN+rVV10": -0.21, "HSE06-D3(BJ)": -0.06, "rev-vdW-DF2": -0.14, "RPBE": 0.08}, "agreement": "The slab's 3 methods with dispersion agree on the sign, and span 0.15 eV, or 71% of r²SCAN+rVV10's value. RPBE, without dispersion, has the opposite sign to r²SCAN+rVV10.", "zero_point_term_to_add_eV": {"r²SCAN+rVV10": 0.11}}, {"quantity": "reaction energy to the lowest product found", "definition": "The same equation's energy, to the lowest product of a separate search over sites and conformers, which a learned potential proposed and DFT relaxed. No path to that product is given. This case's series take this value. Its route or site: by a relay. In it O69 is bonded to H120 and Si64; Si82 is bonded to F115, F117, F114 and N85; F117 is bonded to Si82; H120 is bonded to O69.", "eV": {"r²SCAN+rVV10": -0.74, "HSE06-D3(BJ)": -0.67, "rev-vdW-DF2": -0.73, "RPBE": -0.83}, "agreement": "The slab's 3 methods with dispersion agree on the sign, and span 0.07 eV, or 9% of r²SCAN+rVV10's value. RPBE, without dispersion, has the same sign as r²SCAN+rVV10."}, {"quantity": "reaction energy before anything leaves", "definition": "The energy of the path's end less that of the reactants apart.", "eV": {"r²SCAN+rVV10": -0.68, "HSE06-D3(BJ)": -0.56, "rev-vdW-DF2": -0.6, "RPBE": -0.04}, "agreement": "The slab's 3 methods with dispersion agree on the sign, and span 0.12 eV, or 18% of r²SCAN+rVV10's value. RPBE, without dispersion, has the same sign as r²SCAN+rVV10.", "zero_point_term_to_add_eV": {"r²SCAN+rVV10": 0.2}}, {"quantity": "desorption energy of what leaves", "definition": "The energy of the products apart less that of the path's end. It includes the surface's relaxation afterwards, and no barrier to it was searched for. In r²SCAN+rVV10 its surface after the step lies 0.54 eV above the lowest product found, so a better way to the gas may need up to that much less.", "eV": {"r²SCAN+rVV10": 0.48, "HSE06-D3(BJ)": 0.5, "rev-vdW-DF2": 0.46, "RPBE": 0.12}, "agreement": "The slab's 3 methods with dispersion agree on the sign, and span 0.04 eV, or 8% of r²SCAN+rVV10's value. RPBE, without dispersion, has the same sign as r²SCAN+rVV10.", "zero_point_term_to_add_eV": {"r²SCAN+rVV10": -0.08}}], "rate_constants": {"about": "log₁₀ of rates in s⁻¹ over one saddle at one site, by harmonic transition-state theory. Each takes its method's energies, and r²SCAN+rVV10's quantum vibrations of the atoms that the zero-point terms cover, with those under 50 cm⁻¹ raised to that. The spread is that of the methods with dispersion. It isn't the whole error, since tunnelling, other paths, anharmonic motion and the other atoms' entropy are left out. None is given where a barrier is too low for the theory, or from a molecule that the method binds by under 3kT. They haven't been checked against measurements, and aren't rates of growth or etching.", "tables": [{"of": "From the adsorbed complex over saddle 3. The products lie above this saddle, so the whole step can be far slower.", "rates": [{"celsius": 25, "log10_per_second": {"r²SCAN+rVV10": -6.0, "HSE06-D3(BJ)": -7.3, "rev-vdW-DF2": -6.5, "RPBE": -7.4}, "spread_in_decades": 1.3}, {"celsius": 250, "log10_per_second": {"r²SCAN+rVV10": 2.3, "HSE06-D3(BJ)": 1.6, "rev-vdW-DF2": 2.0, "RPBE": 1.5}, "spread_in_decades": 0.7}, {"celsius": 600, "log10_per_second": {"r²SCAN+rVV10": 6.7, "HSE06-D3(BJ)": 6.3, "rev-vdW-DF2": 6.6, "RPBE": 6.3}, "spread_in_decades": 0.4}]}]}, "notes": ["In the adsorbed complex a proton is already shared or has passed to a base, and no other bond has changed. That is the lowest state found before the highest saddle.", "Where two minima follow each other on the path, the saddle between them wasn't located. They can differ in conformation or in bonding.", "No saddle was located between intermediate 2 and intermediate 3. But a chain of 18 DFT points joins them, in steps of at most 0.45 Å for an atom and 0.15 Å for a bond, and in r²SCAN+rVV10 its top lies at -0.98 eV, against -0.53 eV for saddle 3."], "states": {"about": "All of these are r²SCAN+rVV10's, unless a key names another method. An atom's number is its place in the cell, and a bonded neighbour is any atom within about 1.3 times the sum of the covalent radii, which at a saddle can be a mere contact. Energies count from the surface before the step, with any arriving gas far away. An imaginary wavenumber is from DFT's curvature along a direction that the optimiser's model gave, so its size is roughly a lower limit. Stiff vibrations are the harmonic ones above 1300 cm⁻¹, of the atoms around the reacting bonds alone. A slab's gap and edges are those of the whole thin slab at its k-points, surface states and underside included, so they aren't the material's own. Where a molecule has no bound empty level, its LUMO is a state of its box. The dipole is the whole cell's, and is positive where its positive end is on top. Bader's charges are from VASP's smooth valence density, in basins that critic2 found, and in tests lay up to 0.23 e from those of our DFT code (about 6% of Si's, and 10% of H's). ", "in_order": [{"state": "the surface before the step", "is": "a minimum", "lengths_Å": {"Si82–O69": 1.62}, "stiff_vibrations_per_cm": [1548, 3520, 3534, 3668], "bonded_neighbours_Å": {"O69": "Si82 1.62, Si64 1.62", "Si82": "F115 1.58, F114 1.60, O69 1.62, N85 1.68"}, "bader_charges_e": {"O69": -1.63, "Si82": 3.23}, "gap_eV": {"r²SCAN+rVV10": 4.4, "HSE06-D3(BJ)": 5.13}, "band_edges_from_the_vacuum_eV": {"r²SCAN+rVV10": {"highest_filled": -5.51, "lowest_empty": -1.11}, "HSE06-D3(BJ)": {"highest_filled": -6.18, "lowest_empty": -1.05}}, "dipole_e_Å": -0.05, "angles_deg": {"Si82–O69–Si64": 124}}, {"state": "the first arriving gas", "is": "a molecule of HF", "lengths_Å": {"F117–H118": 0.92}, "stiff_vibrations_per_cm": [4055], "bonded_neighbours_Å": {"F117": "H118 0.92", "H118": "F117 0.92"}, "bader_charges_e": {"F117": -0.77, "H118": 0.77}, "homo_lumo_gap_eV": {"r²SCAN+rVV10": 9.72, "HSE06-D3(BJ)": 10.73}}, {"state": "the second arriving gas", "is": "a molecule of NH₃", "lengths_Å": {"N119–H120": 1.01}, "stiff_vibrations_per_cm": [1663, 1665, 3449, 3570, 3574], "bonded_neighbours_Å": {"N119": "H121 1.01, H120 1.01, H122 1.01", "H120": "N119 1.01"}, "bader_charges_e": {"N119": -1.23, "H120": 0.41}, "homo_lumo_gap_eV": {"r²SCAN+rVV10": 6.21, "HSE06-D3(BJ)": 6.75}}, {"state": "the adsorbed complex", "is": "a minimum off the path, the lowest that was found before the step's heavy atoms react, which may lie at another site", "energy_eV": -1.74, "lengths_Å": {"N119–H118": 1.1, "F117–H118": 1.44, "N119–H120": 1.04, "F117–H110": 1.54, "F117–H105": 1.7}, "bonded_neighbours_Å": {"H105": "O104 0.99", "H110": "O109 1.01", "F117": "none", "H118": "N119 1.10", "N119": "H121 1.01, H122 1.03, H120 1.04, H118 1.10", "H120": "N119 1.04"}, "bader_charges_e": {"H105": 0.71, "H110": 0.72, "F117": -0.81, "H118": 0.61, "N119": -1.34, "H120": 0.56, "sum over the atoms from the gas": 0.03}, "gap_eV": {"r²SCAN+rVV10": 4.36, "HSE06-D3(BJ)": 4.95}, "dipole_e_Å": 0.19}, {"state": "the path's start", "is": "a minimum", "energy_eV": -1.13, "lengths_Å": {"Si82–F117": 3.41, "N119–H118": 1.38, "O69–H120": 4.73, "F117–H118": 1.06, "N119–H120": 1.03, "Si82–O69": 1.62}}, {"state": "saddle 1", "is": "a saddle", "energy_eV": -0.98, "lengths_Å": {"Si82–F117": 2.34, "N119–H118": 1.22, "O69–H120": 4.24, "F117–H118": 1.22, "N119–H120": 1.04, "Si82–O69": 1.66}, "angles_deg": {"H118–F117–Si82": 100, "O69–Si82–F117": 174, "F117–H118–N119": 171, "H120–N119–H118": 108, "N119–H120–O69": 117, "Si82–O69–H120": 44}, "bonded_neighbours_Å": {"O69": "Si64 1.62, Si82 1.66", "Si82": "F114 1.59, F115 1.60, O69 1.66, N85 1.68", "F117": "H118 1.22", "H118": "F117 1.22, N119 1.22", "N119": "H121 1.01, H122 1.02, H120 1.04, H118 1.22", "H120": "N119 1.04"}, "bader_charges_e": {"O69": -1.63, "Si82": 3.23, "F117": -0.8, "H118": 0.63, "N119": -1.34, "H120": 0.54}, "gap_eV": {"r²SCAN+rVV10": 4.34, "HSE06-D3(BJ)": 5.05}, "dipole_e_Å": -0.05}, {"state": "intermediate 1", "is": "a minimum", "energy_eV": -1.38, "lengths_Å": {"Si82–F117": 1.72, "N119–H118": 1.03, "O69–H120": 4.03, "F117–H118": 2.05, "N119–H120": 1.13, "Si82–O69": 1.75}}, {"state": "saddle 2", "is": "a saddle", "energy_eV": -1.36, "lengths_Å": {"Si82–F117": 1.7, "N119–H118": 1.02, "O69–H120": 3.93, "F117–H118": 2.35, "N119–H120": 1.29, "Si82–O69": 1.76}, "angles_deg": {"H118–F117–Si82": 99, "O69–Si82–F117": 179, "F117–H118–N119": 145, "H120–N119–H118": 110, "N119–H120–O69": 118, "Si82–O69–H120": 57}, "imaginary_wavenumber_per_cm": 543, "bonded_neighbours_Å": {"O69": "Si64 1.60, Si82 1.76", "Si82": "F114 1.63, F115 1.64, F117 1.70, N85 1.73, O69 1.76", "F117": "Si82 1.70", "H118": "N119 1.02", "N119": "H121 1.01, H118 1.02, H122 1.02, H120 1.29", "H120": "N119 1.29, N81 1.31"}, "bader_charges_e": {"O69": -1.61, "Si82": 3.26, "F117": -0.86, "H118": 0.51, "N119": -1.32, "H120": 0.53}, "gap_eV": {"r²SCAN+rVV10": 4.33, "HSE06-D3(BJ)": 5.03}, "dipole_e_Å": 0.0, "other_bonds_since_the_reactants": "N81–H120 formed"}, {"state": "intermediate 2", "is": "a minimum", "energy_eV": -1.42, "lengths_Å": {"Si82–F117": 1.69, "N119–H118": 1.02, "O69–H120": 3.85, "F117–H118": 2.36, "N119–H120": 1.7, "Si82–O69": 1.77}, "other_bonds_since_the_reactants": "N81–H120 formed"}, {"state": "intermediate 3", "is": "a minimum", "energy_eV": -1.42, "lengths_Å": {"Si82–F117": 1.69, "N119–H118": 1.02, "O69–H120": 2.79, "F117–H118": 2.28, "N119–H120": 3.04, "Si82–O69": 1.76}, "bonded_neighbours_Å": {"O69": "Si64 1.60, Si82 1.76", "Si82": "F114 1.63, F115 1.65, F117 1.69, N85 1.73, O69 1.76", "F117": "Si82 1.69", "H118": "N119 1.02", "N119": "H121 1.01, H122 1.02, H118 1.02", "H120": "N81 1.03"}, "bader_charges_e": {"O69": -1.61, "Si82": 3.26, "F117": -0.86, "H118": 0.46, "N119": -1.28, "H120": 0.54}, "gap_eV": {"r²SCAN+rVV10": 4.41, "HSE06-D3(BJ)": 5.16}, "dipole_e_Å": -0.14, "other_bonds_since_the_reactants": "N81–H120 formed"}, {"state": "saddle 3", "is": "a saddle", "energy_eV": -0.53, "lengths_Å": {"Si82–F117": 1.63, "N119–H118": 1.02, "O69–H120": 1.13, "F117–H118": 2.88, "N119–H120": 4.18, "Si82–O69": 2.09}, "angles_deg": {"H118–F117–Si82": 89, "O69–Si82–F117": 179, "F117–H118–N119": 148, "H120–N119–H118": 74, "N119–H120–O69": 127, "Si82–O69–H120": 89}, "imaginary_wavenumber_per_cm": 370, "bonded_neighbours_Å": {"O69": "H120 1.13, Si64 1.65, Si82 2.09", "Si82": "F114 1.59, F115 1.59, F117 1.63, N85 1.71, O69 2.09", "F117": "Si82 1.63", "H118": "N119 1.02", "N119": "H121 1.02, H118 1.02, H122 1.02", "H120": "O69 1.13"}, "bader_charges_e": {"O69": -1.52, "Si82": 3.25, "F117": -0.85, "H118": 0.44, "N119": -1.3, "H120": 0.6}, "gap_eV": {"r²SCAN+rVV10": 4.46, "HSE06-D3(BJ)": 5.27}, "dipole_e_Å": -0.24}, {"state": "the path's end", "is": "a minimum", "energy_eV": -0.68, "lengths_Å": {"Si82–F117": 1.59, "N119–H118": 1.01, "O69–H120": 1.0, "F117–H118": 4.95, "N119–H120": 5.62, "Si82–O69": 2.81}, "bonded_neighbours_Å": {"O69": "H120 1.00, Si64 1.63", "Si82": "F115 1.57, F114 1.58, F117 1.59, N85 1.69", "F117": "Si82 1.59", "H118": "N119 1.01", "N119": "H118 1.01, H122 1.02, H121 1.02", "H120": "O69 1.00"}, "bader_charges_e": {"O69": -1.49, "Si82": 3.24, "F117": -0.84, "H118": 0.42, "N119": -1.32, "H120": 0.65}, "gap_eV": {"r²SCAN+rVV10": 4.41, "HSE06-D3(BJ)": 5.17}, "dipole_e_Å": -0.14}, {"state": "the surface after the step", "is": "a minimum", "lengths_Å": {"Si82–F117": 1.59, "O69–H120": 1.0, "Si82–O69": 2.81}, "stiff_vibrations_per_cm": [1334, 1554, 3113, 3416, 3521, 3649], "bonded_neighbours_Å": {"O69": "H120 1.00, Si64 1.63", "Si82": "F115 1.57, F114 1.58, F117 1.59, N85 1.69", "F117": "Si82 1.59", "H120": "O69 1.00"}, "bader_charges_e": {"O69": -1.49, "Si82": 3.24, "F117": -0.84, "H120": 0.66}, "gap_eV": {"r²SCAN+rVV10": 4.41, "HSE06-D3(BJ)": 5.15}, "band_edges_from_the_vacuum_eV": {"r²SCAN+rVV10": {"highest_filled": -5.68, "lowest_empty": -1.27}, "HSE06-D3(BJ)": {"highest_filled": -6.34, "lowest_empty": -1.19}}, "dipole_e_Å": -0.17}, {"state": "the leaving gas", "is": "a molecule of NH₃", "lengths_Å": {"N119–H118": 1.01}, "stiff_vibrations_per_cm": [1662, 1665, 3451, 3572, 3575], "bonded_neighbours_Å": {"H118": "N119 1.01", "N119": "H121 1.01, H118 1.01, H122 1.01"}, "bader_charges_e": {"H118": 0.41, "N119": -1.24}, "homo_lumo_gap_eV": {"r²SCAN+rVV10": 6.21, "HSE06-D3(BJ)": 6.75}}]}, "structures": {"about": "Positions in Å of the reacting groups and the atoms that hold them, with the vacuum along +z. The minima and saddles are r²SCAN+rVV10's. The slab is periodic in its plane, so two bonded atoms may be printed a cell apart.", "the path's start": "Si64 3.72 3.37 13.59; O69 3.39 4.87 14.12; N81 0.06 4.52 15.33; Si82 3.32 5.29 15.69; N85 2.43 6.69 15.82; F114 4.77 5.42 16.30; F115 2.69 4.11 16.55; F117 2.19 6.81 18.52; H118 1.17 6.58 18.34; N119 -0.13 6.37 17.91; H120 -0.17 5.71 17.12; H121 -0.79 6.07 18.62; H122 -0.43 7.27 17.53", "saddle 1": "Si64 3.73 3.39 13.63; O69 3.40 4.86 14.22; N81 0.07 4.49 15.31; Si82 3.27 5.19 15.84; N85 2.46 6.67 15.79; F114 4.77 5.23 16.37; F115 2.56 3.88 16.41; F117 2.86 5.69 18.08; H118 1.64 5.75 18.06; N119 0.44 5.88 17.87; H120 0.21 5.45 16.95; H121 -0.13 5.47 18.59; H122 0.21 6.87 17.77", "saddle 2": "Si64 3.72 3.43 13.65; O69 3.34 4.86 14.28; N81 0.04 4.46 15.30; Si82 3.29 5.14 16.02; N85 2.45 6.63 15.80; F114 4.91 5.05 16.15; F115 2.47 3.74 16.28; F117 3.21 5.40 17.70; H118 0.90 5.73 17.92; N119 0.04 5.94 17.42; H120 0.00 5.27 16.32; H121 -0.77 5.70 17.98; H122 0.02 6.93 17.17", "saddle 3": "Si64 3.67 3.38 13.66; O69 3.03 4.75 14.33; N81 0.57 4.51 15.07; Si82 3.36 5.32 16.31; N85 2.43 6.69 15.89; F114 4.90 5.17 15.94; F115 2.67 3.93 16.69; F117 3.61 5.79 17.85; H118 0.75 5.92 18.20; N119 -0.15 6.22 17.82; H120 1.94 4.59 14.59; H121 -0.76 6.34 18.62; H122 -0.02 7.14 17.40", "the path's end": "Si64 3.66 3.40 13.59; O69 3.10 4.87 14.02; N81 0.48 4.53 15.14; Si82 3.26 5.55 16.74; N85 2.33 6.77 16.04; F114 4.76 5.43 16.26; F115 2.68 4.09 16.80; F117 3.37 6.00 18.26; H118 -1.32 7.42 18.86; N119 -1.42 7.32 17.86; H120 2.19 4.74 14.40; H121 -2.24 7.84 17.56; H122 -0.63 7.77 17.41"}, "notes_on_the_results": {"doubts": ["The path's start lies 0.61 eV above the adsorbed complex. No path up to it was converged, so a higher saddle may lie there."]}, "run_times": ["r²SCAN+rVV10 relaxation in VASP, with the learned potential PET-MAD choosing the steps (114 atoms): 455 s on 16 vCPUs (AMD EPYC).", "r²SCAN+rVV10 single point in VASP, after a rough start in RPBE, 40 runs (114 to 122 atoms): 174 to 649 s each on 32 vCPUs (AMD EPYC, Intel Xeon).", "search for the lowest product with the learned potential PET-MAD and D3(BJ), 3 runs (116 to 122 atoms): 587 to 616 s each on 16 vCPUs (AMD EPYC).", "r²SCAN+rVV10 relaxation in VASP, with the learned potential PET-MAD choosing the steps, 22 runs (114 to 122 atoms): 129 to 1,301 s each on 32 vCPUs (AMD EPYC, Intel Xeon).", "r²SCAN+rVV10 relaxation of a molecule in VASP, with the learned potential PET-MAD choosing the steps, 5 runs (2 to 4 atoms): 46 to 152 s each on 8 vCPUs (AMD EPYC, Intel Xeon).", "r²SCAN+rVV10 single point of a molecule in VASP, after a rough start in RPBE, 5 runs (2 to 4 atoms): 94 to 112 s each on 8 vCPUs (AMD EPYC).", "relaxations with the learned potential PET-MAD and D3(BJ) (116 atoms): 571 s on 8 vCPUs (AMD EPYC).", "search for the step's paths with the learned potential PET-MAD and D3(BJ) (122 atoms): 6,798 s on 16 vCPUs (AMD EPYC).", "starts for a second search with the learned potential PET-MAD and D3(BJ) (122 atoms): 370 s on 8 vCPUs (AMD EPYC).", "searches for saddles and their ends with a learned potential, and not DFT (122 atoms): 121 s on one shared H100.", "single points on a second search's paths with the learned potential PET-MAD and D3(BJ) (122 atoms): 116 s on 4 vCPUs (AMD EPYC).", "r²SCAN+rVV10 search for saddles and their ends in VASP, with the learned potential PET-MAD choosing the steps (122 atoms): 5,479 s on 32 vCPUs (AMD EPYC).", "first guesses at the step's saddles with the learned potential PET-MAD and D3(BJ) (118 atoms): 623 s on 16 vCPUs (AMD EPYC).", "relaxations with a learned potential, and not DFT (118 atoms): 64 s on one shared H100.", "checks of the proposed structures with the learned potential PET-MAD and D3(BJ) (118 atoms): 21 s on 8 vCPUs (Intel Xeon).", "rev-vdW-DF2 single point in VASP, after a rough start in RPBE, 14 runs (116 to 122 atoms): 130 to 435 s each on 16 vCPUs (AMD EPYC, Intel Xeon).", "RPBE single point in VASP, after a rough start in RPBE, 14 runs (116 to 122 atoms): 107 to 400 s each on 16 vCPUs (AMD EPYC, Intel Xeon).", "HSE06-D3(BJ) single point in VASP, after a rough start in RPBE, 14 runs (116 to 122 atoms): 299 to 566 s each on 32 vCPUs (AMD EPYC, Intel Xeon).", "rev-vdW-DF2 single point of a molecule in VASP, after a rough start in RPBE, 4 runs (2 to 4 atoms): 31 to 39 s each on 8 vCPUs (AMD EPYC, Intel Xeon).", "RPBE single point of a molecule in VASP, after a rough start in RPBE, 4 runs (2 to 4 atoms): 17 to 21 s each on 8 vCPUs (AMD EPYC, Intel Xeon).", "HSE06-D3(BJ) single point of a molecule in VASP, after a rough start in RPBE, 4 runs (2 to 4 atoms): 23 to 30 s each on 8 vCPUs (AMD EPYC, Intel Xeon).", "r²SCAN+rVV10 force constants by finite differences in VASP, 15 runs (116 to 122 atoms): 2,976 to 12,164 s each on 32 vCPUs (AMD EPYC, Intel Xeon).", "r²SCAN+rVV10 force constants by finite differences in VASP, 4 runs (2 to 4 atoms): 263 to 510 s each on 8 vCPUs (AMD EPYC, Intel Xeon).", "search for adsorbed complexes with the learned potential PET-MAD and D3(BJ), 6 runs (122 atoms): 784 to 1,475 s each on 16 vCPUs (AMD EPYC).", "r²SCAN+rVV10 search for a saddle and its ends in VASP, with the learned potential PET-MAD choosing the steps, 3 runs (122 atoms): 554 to 2,564 s each on 32 vCPUs (AMD EPYC, Intel Xeon).", "r²SCAN+rVV10 chain of points between two minima in VASP, with the learned potential PET-MAD choosing the steps (122 atoms): 1,940 s on 32 vCPUs (Intel Xeon).", "r²SCAN+rVV10 relaxation in VASP, by BFGS steps (122 atoms): 949 s on 32 vCPUs (AMD EPYC)."]}